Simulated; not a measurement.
{"formula": "CsKSnSe2S", "space_group": "C2/m", "property": "band gap", "method": {"name": "HSE06, without phonons or spin–orbit coupling, but for the values that name the coupling", "program": "dft", "known_error": "In our tests on 150 semiconductors to which it gave 1 to 4 eV, HSE06 missed the measured gap by 0.3 eV on average, and was up to about 1 eV too narrow in ionic ones."}, "notes": ["The change that spin–orbit coupling makes to the gap is from HSE06 made self-consistent with it.", "Coordinates of k are in the reciprocal axes of the conventional cell."], "values": {"band_gap_eV": 2.83, "gap_type": "indirect", "valence_top_at": "zone-boundary point k = (0, 0, 0.5)", "conduction_bottom_at": "Γ", "least_direct_gap_eV": 2.95, "least_direct_gap_at": "Γ", "band_gap_with_spin_orbit_eV": 2.8, "least_direct_gap_with_spin_orbit_eV": 2.95}, "structure": {"cell": {"a": 14.416, "b": 7.131, "c": 10.403, "beta": 128.48}, "sites": [["Cs", "4i", 0.201, 0, 0.8283], ["K", "4i", 0.4164, 0, 0.642], ["Sn", "4i", 0.1278, 0, 0.1962], ["Se", "4i", 0.1221, 0, 0.4277], ["Se", "4i", 0.3231, 0, 0.2588], ["S", "4g", 0, 0.2548, 0]], "relaxed_in": "r²SCAN+rVV10", "starting_structure": "a calculated one from the Open Quantum Materials Database"}, "ground_state": {"method": "r²SCAN+rVV10", "program": "dft", "energy_above_hull_meV_per_atom": 4, "band_gap_eV": 2.27, "band_gap_with_spin_orbit_eV": 2.24, "magnetic_order": "none"}, "notes_on_the_results": {"notes": ["The remaining notes are on the crystal's structure and ground state.", "The crystal's relaxation began in space group P-1 with 12 atoms in the primitive cell, and ended within 0.03 Å of the higher symmetry of space group C2/m."]}, "run_times": {"this_property": ["HSE06 single point with band energies (12 atoms, 36 k-points, bands at 7 k-points): 33 s on 32 vCPUs (Intel Xeon).", "HSE06 single point with band energies (12 atoms, 12 k-points, bands at 1 k-point): 19 s on 16 vCPUs (Intel Xeon).", "HSE06+SOC single point with band energies (12 atoms, 12 k-points, bands at 1 k-point): 71 s on 32 vCPUs (Intel Xeon).", "Together these used 61 vCPU-minutes."]}}